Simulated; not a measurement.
{"formula": "Rb3Co(CN)6", "space_group": "P2_1/c", "property": "orbital make-up of the electronic states", "method": {"name": "r²SCAN, with Löwdin's projections of the states", "program": "our DFT code", "known_error": "In our tests on 61 crystals, our DFT code and VASP agreed within 0.05 eV on a centre and 1 point on a share nine times in ten, but another choice of orbitals often changes a share by 10 to 60% of itself, and typically moves a centre by 0.1 eV, or by 0.3 for an early metal's d and 0.7 for a metal's p."}, "notes": ["Our DFT code projects the states on free atoms' orbitals, made orthogonal by Löwdin's method, and our own script averages over energy, so counts and shares are approximate.", "A shell's centre is the mean energy of the middle 80% of its filled states, over all its element's atoms, and its marks are the means around their 10% and 90% points. Its count includes its share of the bonds, so a formally empty shell has one too.", "What a shell has below the lowest energy that is counted, as in the 2s bands of N, O and F, is left out, so its count can be short.", "Energies are from the valence-band top, and states are counted down to −12 eV, or −17 for Rb 4p. A shell may have gaps between its marks, so its centre is a mean and needn't be a level. Weight in a distant band can pull a mark far out, and the centre too.", "The shares of the highest filled and the lowest empty state are means over any states that are degenerate with them. Those within 0.3 eV can differ, since a flatter band nearby can outweigh that state.", "These states are calculated without spin–orbit coupling, which would split Rb 4p.", "The remaining notes are on the crystal's structure and ground state.", "The gap in r²SCAN is typically 20 to 30% too narrow, by our tests.", "r²SCAN puts the magnetic metals Cr, Fe and Co too low in energy beside many of their compounds, so this crystal's energy above the hull may be too high."], "caution": "Some of these results are doubtful; see the notes after them.", "structure": {"cell": {"a": 7.242, "b": 10.615, "c": 8.688, "beta": 108.04}, "sites": [["Rb", "2a", 0, 0, 0], ["Rb", "4e", 0.4986, 0.2281, 0.1269], ["Co", "2c", 0, 0, 0.5], ["C", "4e", 0.1163, 0.6592, 0.0228], ["C", "4e", 0.1738, 0.0556, 0.3925], ["C", "4e", 0.181, 0.0463, 0.6983], ["N", "4e", 0.1952, 0.7439, 0.5406], ["N", "4e", 0.2811, 0.0895, 0.3254], ["N", "4e", 0.2936, 0.0731, 0.8219]], "relaxed_in": "r²SCAN", "starting_structure": "a calculated one from the Materials Cloud three-dimensional crystals database, as copied in the data set Massive Atomic Diversity"}, "values": {"filled_shells": {"Rb 4p": {"electrons_per_atom": 6.0, "centre_eV": -8.37, "lower_mark_eV": -8.5, "upper_mark_eV": -8.2}, "Co 3d": {"electrons_per_atom": 7.6, "centre_eV": -1.49, "lower_mark_eV": -4.9, "upper_mark_eV": 0.0}, "C 2p": {"electrons_per_atom": 2.5, "centre_eV": -2.7, "lower_mark_eV": -5.7, "upper_mark_eV": -1.1}, "N 2p": {"electrons_per_atom": 3.7, "centre_eV": -1.9, "lower_mark_eV": -3.7, "upper_mark_eV": -0.7}}, "shares_within_0.3_eV_of_the_valence_band_top_percent": {"Co 3d": 70, "N 2p": 27, "C 2p": 3, "the rest": 1}, "shares_within_0.3_eV_of_the_conduction_band_bottom_percent": {"Co 3d": 44, "C 2p": 12, "N 2p": 4, "the rest": 40}, "shares_of_the_highest_filled_state_percent": {"Co 3d": 68, "N 2p": 28, "C 2p": 3, "the rest": 1}, "shares_of_the_lowest_empty_state_percent": {"Co 3d": 44, "C 2p": 12, "N 2p": 3, "the rest": 41}}, "ground_state": {"method": "r²SCAN", "program": "our DFT code", "energy_above_hull_meV_per_atom": 38, "magnetic_order": "none"}, "notes_on_the_results": {"notes": ["The highest energy at which Rb 4p holds most of the states is −8.20 eV, and the next band begins 0.40 eV above that.", "The rest of the states lies in shells that aren't named, such as most elements' outer s, or in no orbital, as between the atoms. At the conduction-band bottom it is so large that the named shells are a poor description. Most metals' empty p shells aren't projected on, so their neighbours' counts and shares take in part of that weight."]}, "run_times": {"this_property": ["Our DFT code, r²SCAN single point with density of states (32 atoms, 36 k-points, 336-point k-mesh for the density of states): 67 s on 16 vCPUs (AMD EPYC)."]}}